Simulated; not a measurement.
{"material": "GdB₆ on SiGe(110)", "family": "metallic compounds on silicon and germanium", "design": {"semiconductor": "SiGe", "face": "(110)", "contact": "GdB6"}, "name": "GdB₆ on SiGe(110)", "semiconductor": "SiGe", "semiconductor_face": "(110)", "contact": "GdB6", "contact_structure": "relaxed from COD 1009053", "contact_space_group": "Pm-3m", "spin": "none, so any magnetic order is left out", "terminating_element": null, "segregated_element": null, "method": "Periodic cells of alternating semiconductor and contact, each with two interfaces and its own orientation of the contact, which takes the strain. The learned potential PET-MAD chose each cell's endings and arrangement. Our DFT code then relaxed all but the semiconductor's middle in r²SCAN (PAW, 480 eV). A barrier joins r²SCAN's Fermi level to the bulk's HSE06 band edges through the electrostatic potential in that middle, with spin–orbit coupling in the valence edge. It and the interface energy are means of the cell's two interfaces. The interface energy is against the bulk semiconductor and the strained contact, whose strain energy is the learned potential's, at the chemical potentials given, which are in the middle of any range that is left free, and against the pure element for any added atoms. That with no reservoir has each cell at the potentials that favour it least, of those that the two crystals allow. A relaxation has settled once its forces are under 0.12 eV/Å and the next step promises under 0.03 eV, or once they are under 0.35 eV/Å and two steps have gained under 0.03 eV.", "check_against_measurements": {"summary": "This method failed its comparison with measurements on such contacts. Against published barriers of 12 compound contacts on Si and Ge, half of them sputtered nitrides and most with one reading, it was 0.30 eV off (root mean square). The difference between two contacts was 0.36 eV off, which is worse than the 0.26 eV of predicting none, and had the right sign in only 7 of 18 pairs that differ by 0.2 eV or more. Three of the nitrides, including the worst miss, had an amorphous layer at the interface, which the calculation lacks, but it fails without them too. SiGe and interface energies are unchecked. So these values are this method's, and aren't known to be a real contact's.", "properties": {}}, "known_limit": "Where our DFT code holds a lanthanide's 4f shell in the core, it uses pslibrary's PAW files with an added f projector. That projector was set by agreement with VASP, so a repeat in VASP isn't wholly independent.", "notes": ["the 4f electrons of Gd are held in the core, as for a trivalent atom", "every interface is clean and at 0 K; the search lets the outer 3 to 4 Å of each crystal mix, which for a reactive metal can take up most or all of the contact, as that may be only 11 Å thick", "the search is short and can miss the lowest arrangement, and the barriers have no image lowering or band bending", "the k-mesh is shifted to leave out the zone's centre, so states at a band's very edge aren't sampled; a negative barrier means that the Fermi level lies in the band, and its size is rough", "VASP supplied the band edges' small steps from the k-mesh to the true extrema, and the spin–orbit shift", "the learned potential was given Y in place of Gd", "SiGe is an ordered crystal, which stands for the alloy with equal parts"], "caution": "Some of these results are doubtful; see the notes after them.", "electron_barrier_eV": 0.56, "hole_barrier_eV": 0.48, "hse06_band_gap_eV": 1.03, "interface_energy_J_per_m2": 1.26, "interface_energy_with_no_reservoir_J_per_m2": 1.91, "values_are": "means over the cells", "cells_without_a_result": 0, "barrier_standard_error_eV": 0.15, "barrier_standard_error_is": "from the difference between a cell's two interfaces", "chemical_potentials_against_the_elements_eV": {"Si": 0.01, "Ge": 0.01, "Gd": -1.78, "B": -0.29}, "cells": [{"contact_face": "(100)", "contact_strains_percent": [1.6, -4.2], "area_angstrom2": 65.2, "formula": "B74Gd17Ge38Si37", "electron_barrier_eV": 0.51, "hole_barrier_eV": 0.52, "interface_energy_J_per_m2": 1.22, "depth_of_the_deepest_atom_whose_bonding_differs_from_the_bulks_angstrom": 3.7, "k_mesh": [6, 2, 1], "largest_force_eV_per_angstrom": 0.087, "relaxation_settled": true, "thickest_mixed_layer_angstrom": 1.9, "contact_atoms": 91, "contact_atoms_over_3.6_angstrom_from_the_semiconductors": 59, "structure_from_the_learned_potential": {"lattice_angstrom": [[0.0, 5.545, 0.0], [-11.762, 0.0, 0.0], [-4.119, -2.623, 38.646]], "species": ["B", "B", "B", "B", "B", "B", "B", "B", "B", "B", "B", "B", "B", "B", "B", "B", "B", "B", "B", "B", "B", "B", "B", "B", "Gd", "Gd", "Gd", "Gd", "Ge", "Ge", "Si", "Ge", "Si", "Si", "Si", "Ge", "Ge", "Si", "Si", "Si", "Ge", "Ge", "Ge", "Si", "Si", "Si", "Ge", "Ge", "Ge", "Si", "Si", "Si", "Ge", "Ge", "Ge", "Si", "Si", "Si", "Ge", "Ge", "Ge", "Si", "Si", "Si", "Ge", "Ge", "Ge", "Si", "Si", "Si", "Ge", "Ge", "Ge", "Si", "Si", "Si", "Ge", "Ge", "Ge", "Si", "Si", "Si", "Ge", "Ge", "Ge", "Ge", "Si", "Ge", "Si", "Ge", "Si", "Si", "Si", "Ge", "Ge", "Ge", "Si", "Gd", "Ge", "Si", "Si", "Ge", "Ge", "Si", "B", "B", "Gd", "Gd", "Gd", "Gd", "B", "B", "B", "B", "B", "B", "B", "B", "B", "B", "B", "B", "B", "B", "B", "B", "B", "B", "B", "B", "B", "B", "B", "B", "Gd", "Gd", "Gd", "Gd", "B", "B", "B", "B", "B", "B", "B", "B", "B", "B", "B", "B", "B", "B", "B", "B", "B", "B", "B", "B", "B", "B", "B", "B", "Gd", "Gd", "Gd", "Gd"], "cartesian_positions_angstrom": [[-8.531, 3.732, -15.628], [-2.689, 3.742, -15.574], [-11.49, 0.974, -15.594], [-5.573, 0.968, -15.55], [-9.412, 2.878, -14.412], [-7.684, 2.877, -14.399], [-9.41, 4.604, -14.425], [-1.811, 4.598, -14.367], [-1.808, 2.895, -14.365], [-7.676, 4.577, -14.397], [-0.597, 1.828, -14.371], [-6.475, 0.097, -14.36], [-10.622, 0.127, -14.374], [-0.6, 0.122, -14.364], [-10.626, 1.818, -14.367], [-6.481, 1.81, -14.336], [-3.548, 2.888, -14.324], [-3.542, 4.592, -14.325], [-4.753, 0.109, -14.294], [-4.76, 1.815, -14.279], [-8.577, 3.738, -13.141], [-2.643, 3.741, -13.074], [-11.506, 0.99, -13.049], [-5.667, 0.922, -13.0], [-11.396, 3.764, -12.768], [-2.692, 0.999, -12.705], [-8.502, 0.953, -12.713], [-5.706, 3.715, -12.602], [-8.428, 3.624, -11.115], [-2.527, 3.75, -10.991], [-11.618, 0.999, -10.971], [-5.77, 1.244, -10.738], [-0.216, 4.379, -10.169], [-3.897, 5.412, -9.898], [-7.759, 5.526, -9.842], [-9.529, 1.701, -9.894], [-2.072, 1.525, -9.845], [-5.886, 2.636, -8.054], [-9.729, 2.825, -7.794], [-2.005, 2.73, -7.764], [-0.016, 4.057, -7.822], [-3.996, 4.134, -7.814], [-7.722, 4.196, -7.79], [0.002, 0.002, -5.918], [-7.789, 0.033, -5.854], [-3.974, -0.003, -5.874], [-1.992, 1.33, -5.846], [-9.773, 1.37, -5.884], [-5.872, 1.467, -5.927], [-9.802, 2.772, -3.921], [-5.881, 2.772, -3.921], [-1.96, 2.772, -3.921], [0.0, 4.158, -3.921], [-7.841, 4.158, -3.921], [-3.921, 4.158, -3.921], [-7.841, 0.0, -1.96], [-3.921, 0.0, -1.96], [0.0, 0.0, -1.96], [-9.802, 1.386, -1.96], [-5.881, 1.386, -1.96], [-1.96, 1.386, -1.96], [-5.881, 2.772, 0.0], [-1.96, 2.772, 0.0], [-9.802, 2.772, 0.0], [-7.841, 4.158, 0.0], [-3.921, 4.158, 0.0], [0.0, 4.158, 0.0], [-3.921, 0.0, 1.96], [0.0, 0.0, 1.96], [-7.841, 0.0, 1.96], [-5.881, 1.386, 1.96], [-1.96, 1.386, 1.96], [-9.802, 1.386, 1.96], [-1.96, 2.772, 3.921], [-9.802, 2.772, 3.921], [-5.881, 2.772, 3.921], [-3.921, 4.158, 3.921], [0.0, 4.158, 3.921], [-7.841, 4.158, 3.921], [-0.014, -0.001, 5.879], [-7.829, -0.008, 5.911], [-3.93, 0.004, 5.886], [-1.971, 1.38, 5.875], [-9.8, 1.371, 5.86], [-5.878, 1.402, 5.91], [-0.033, 4.124, 7.816], [-9.837, 2.751, 7.806], [-7.83, 4.094, 7.869], [-2.003, 2.765, 7.83], [-3.889, 4.207, 7.878], [-5.807, 2.77, 7.908], [-0.077, 0.038, 9.715], [-7.927, 0.09, 9.754], [-9.987, 1.477, 9.802], [-5.712, 1.252, 9.796], [-2.037, 1.411, 9.799], [-3.838, 5.332, 10.019], [-7.968, 2.741, 11.153], [-0.259, 4.871, 11.958], [-1.755, 2.447, 11.984], [-5.369, 2.008, 12.144], [-7.915, 5.364, 12.179], [-3.811, 3.881, 12.508], [-9.88, 3.986, 12.855], [-1.045, 0.982, 13.158], [-6.956, 1.36, 13.22], [-9.681, 1.193, 14.356], [-3.652, 1.077, 14.336], [-6.737, 3.836, 14.402], [-0.926, 3.897, 14.488], [-3.812, 3.874, 14.774], [-0.886, 1.088, 14.823], [-9.756, 3.94, 14.869], [-6.822, 1.14, 14.868], [-4.693, 4.737, 16.057], [-4.688, 3.018, 16.079], [-5.911, 0.264, 16.101], [-8.848, 3.058, 16.139], [-2.961, 4.728, 16.104], [-8.857, 4.761, 16.149], [-1.756, 1.958, 16.124], [-2.967, 3.021, 16.104], [-5.903, 1.959, 16.122], [-7.645, 0.274, 16.15], [-0.029, 1.97, 16.13], [-10.585, 3.047, 16.15], [-0.026, 0.274, 16.145], [-10.58, 4.763, 16.175], [-7.636, 1.986, 16.179], [-1.751, 0.25, 16.166], [-6.737, 1.111, 17.371], [-3.841, 3.882, 17.319], [-0.884, 1.128, 17.36], [-9.703, 3.897, 17.38], [-6.559, 3.892, 18.186], [-3.635, 1.122, 18.122], [-0.678, 3.904, 18.23], [-9.495, 1.126, 18.216], [-6.736, 1.112, 18.99], [-3.822, 3.89, 18.948], [-0.856, 1.127, 18.969], [-9.68, 3.888, 19.0], [-7.609, 1.977, 20.213], [-4.673, 4.75, 20.195], [-1.729, 1.981, 20.186], [-10.546, 4.752, 20.226], [-5.882, 1.97, 20.222], [-2.944, 4.744, 20.18], [0.002, 1.973, 20.205], [-8.819, 4.744, 20.227], [-7.611, 0.258, 20.215], [-4.674, 3.029, 20.197], [-1.731, 0.257, 20.18], [-10.547, 3.03, 20.232], [-5.882, 0.264, 20.225], [-2.942, 3.038, 20.185], [0.003, 0.266, 20.199], [-8.818, 3.036, 20.231], [-6.762, 1.117, 21.451], [-3.806, 3.892, 21.425], [-0.874, 1.114, 21.411], [-9.676, 3.895, 21.468], [-6.608, 3.896, 22.175], [-3.629, 1.127, 22.14], [-0.666, 3.892, 22.201], [-9.546, 1.129, 22.302]]}, "structure_relaxed_in_r2scan": {"lattice_angstrom": [[0.0, 5.545, 0.0], [-11.762, 0.0, 0.0], [-4.085, -2.733, 38.745]], "species": ["B", "B", "B", "B", "B", "B", "B", "B", "B", "B", "B", "B", "B", "B", "B", "B", "B", "B", "B", "B", "B", "B", "B", "B", "Gd", "Gd", "Gd", "Gd", "Ge", "Ge", "Si", "Ge", "Si", "Si", "Si", "Ge", "Ge", "Si", "Si", "Si", "Ge", "Ge", "Ge", "Si", "Si", "Si", "Ge", "Ge", "Ge", "Si", "Si", "Si", "Ge", "Ge", "Ge", "Si", "Si", "Si", "Ge", "Ge", "Ge", "Si", "Si", "Si", "Ge", "Ge", "Ge", "Si", "Si", "Si", "Ge", "Ge", "Ge", "Si", "Si", "Si", "Ge", "Ge", "Ge", "Si", "Si", "Si", "Ge", "Ge", "Ge", "Ge", "Si", "Ge", "Si", "Ge", "Si", "Si", "Si", "Ge", "Ge", "Ge", "Si", "Gd", "Ge", "Si", "Si", "Ge", "Ge", "Si", "B", "B", "Gd", "Gd", "Gd", "Gd", "B", "B", "B", "B", "B", "B", "B", "B", "B", "B", "B", "B", "B", "B", "B", "B", "B", "B", "B", "B", "B", "B", "B", "B", "Gd", "Gd", "Gd", "Gd", "B", "B", "B", "B", "B", "B", "B", "B", "B", "B", "B", "B", "B", "B", "B", "B", "B", "B", "B", "B", "B", "B", "B", "B", "Gd", "Gd", "Gd", "Gd"], "cartesian_positions_angstrom": [[-8.593, 3.685, -15.658], [-2.725, 3.691, -15.619], [-11.547, 0.923, -15.612], [-5.632, 0.914, -15.633], [-9.456, 2.837, -14.421], [-7.714, 2.823, -14.429], [-9.452, 4.553, -14.435], [-1.845, 4.553, -14.386], [-1.839, 2.847, -14.382], [-7.709, 4.523, -14.411], [-0.639, 1.783, -14.372], [-6.514, 0.046, -14.413], [-10.647, 0.087, -14.382], [-0.648, 0.087, -14.356], [-10.657, 1.772, -14.382], [-6.523, 1.751, -14.381], [-3.587, 2.835, -14.349], [-3.584, 4.535, -14.362], [-4.791, 0.045, -14.382], [-4.793, 1.764, -14.34], [-8.599, 3.682, -13.146], [-2.685, 3.699, -13.094], [-11.539, 0.946, -13.052], [-5.672, 0.852, -13.072], [-11.424, 3.73, -12.737], [-2.774, 0.942, -12.728], [-8.537, 0.909, -12.738], [-5.754, 3.679, -12.646], [-8.636, 3.651, -11.126], [-2.54, 3.749, -11.019], [-11.645, 1.021, -10.982], [-5.759, 1.151, -10.884], [-0.224, 4.384, -10.151], [-3.886, 5.413, -9.876], [-7.754, 5.486, -9.854], [-9.526, 1.673, -9.88], [-2.127, 1.575, -9.831], [-5.906, 2.575, -8.073], [-9.732, 2.84, -7.788], [-2.003, 2.755, -7.737], [-0.023, 4.085, -7.804], [-4.028, 4.11, -7.807], [-7.705, 4.177, -7.785], [0.003, 0.028, -5.902], [-7.791, 0.031, -5.854], [-3.984, -0.008, -5.87], [-2.004, 1.331, -5.842], [-9.768, 1.382, -5.885], [-5.878, 1.466, -5.915], [-9.802, 2.772, -3.921], [-5.881, 2.772, -3.921], [-1.96, 2.772, -3.921], [0.0, 4.158, -3.921], [-7.841, 4.158, -3.921], [-3.921, 4.158, -3.921], [-7.841, 0.0, -1.96], [-3.921, 0.0, -1.96], [0.0, 0.0, -1.96], [-9.802, 1.386, -1.96], [-5.881, 1.386, -1.96], [-1.96, 1.386, -1.96], [-5.881, 2.772, 0.0], [-1.96, 2.772, 0.0], [-9.802, 2.772, 0.0], [-7.841, 4.158, 0.0], [-3.921, 4.158, 0.0], [0.0, 4.158, 0.0], [-3.921, 0.0, 1.96], [0.0, 0.0, 1.96], [-7.841, 0.0, 1.96], [-5.881, 1.386, 1.96], [-1.96, 1.386, 1.96], [-9.802, 1.386, 1.96], [-1.96, 2.772, 3.921], [-9.802, 2.772, 3.921], [-5.881, 2.772, 3.921], [-3.921, 4.158, 3.921], [0.0, 4.158, 3.921], [-7.841, 4.158, 3.921], [-0.013, -0.002, 5.883], [-7.833, -0.005, 5.903], [-3.926, -0.016, 5.881], [-1.973, 1.372, 5.868], [-9.803, 1.374, 5.862], [-5.875, 1.387, 5.898], [-0.041, 4.131, 7.822], [-9.856, 2.75, 7.81], [-7.843, 4.091, 7.861], [-1.992, 2.748, 7.821], [-3.886, 4.19, 7.864], [-5.808, 2.758, 7.886], [-0.082, 0.018, 9.733], [-7.923, 0.108, 9.728], [-10.006, 1.467, 9.795], [-5.672, 1.197, 9.732], [-2.048, 1.399, 9.792], [-3.811, 5.272, 10.014], [-7.883, 2.748, 10.951], [-0.179, 4.852, 11.991], [-1.75, 2.36, 11.988], [-5.349, 1.997, 12.064], [-7.958, 5.352, 12.148], [-3.784, 3.761, 12.681], [-9.81, 3.839, 12.828], [-0.997, 0.911, 13.172], [-6.682, 1.062, 13.19], [-9.772, 1.017, 14.342], [-3.787, 0.936, 14.373], [-6.674, 3.724, 14.379], [-0.97, 3.708, 14.478], [-3.823, 3.67, 14.852], [-0.919, 0.942, 14.843], [-9.762, 3.772, 14.836], [-6.77, 0.985, 14.844], [-4.711, 4.571, 16.119], [-4.705, 2.854, 16.148], [-5.915, 0.104, 16.133], [-8.858, 2.901, 16.096], [-2.975, 4.563, 16.15], [-8.872, 4.612, 16.11], [-1.777, 1.79, 16.148], [-2.987, 2.849, 16.18], [-5.915, 1.804, 16.142], [-7.661, 0.122, 16.095], [-0.038, 1.81, 16.156], [-10.6, 2.893, 16.124], [-0.039, 0.115, 16.132], [-10.593, 4.601, 16.138], [-7.653, 1.83, 16.126], [-1.774, 0.095, 16.174], [-6.805, 0.951, 17.376], [-3.864, 3.729, 17.395], [-0.898, 0.952, 17.387], [-9.712, 3.744, 17.364], [-6.808, 3.736, 18.021], [-3.908, 0.947, 18.034], [-0.972, 3.732, 18.117], [-9.675, 0.956, 18.02], [-6.803, 0.953, 19.016], [-3.877, 3.742, 19.03], [-0.922, 0.957, 19.013], [-9.733, 3.734, 19.001], [-7.669, 1.816, 20.245], [-4.731, 4.588, 20.273], [-1.789, 1.811, 20.241], [-10.602, 4.589, 20.24], [-5.947, 1.818, 20.254], [-3.002, 4.585, 20.26], [-0.059, 1.816, 20.235], [-8.881, 4.588, 20.239], [-7.667, 0.103, 20.25], [-4.733, 2.879, 20.259], [-1.785, 0.102, 20.243], [-10.605, 2.878, 20.234], [-5.945, 0.106, 20.265], [-3.006, 2.874, 20.256], [-0.058, 0.104, 20.243], [-8.883, 2.876, 20.238], [-6.819, 0.964, 21.489], [-3.865, 3.726, 21.498], [-0.915, 0.962, 21.465], [-9.737, 3.733, 21.476], [-6.857, 3.736, 22.449], [-3.889, 0.948, 22.392], [-0.877, 3.735, 22.411], [-9.743, 0.952, 22.434]]}}, {"contact_face": "(110)", "contact_strains_percent": [-4.2, -4.2], "area_angstrom2": 43.5, "formula": "B55Gd10Ge26Si26", "electron_barrier_eV": 0.6, "hole_barrier_eV": 0.44, "interface_energy_J_per_m2": 1.3, "rough_electron_barriers_at_the_semiconductors_upper_and_lower_faces_from_the_field_in_its_middle_eV": [0.89, 0.3], "k_mesh": [4, 4, 1], "largest_force_eV_per_angstrom": 0.108, "relaxation_settled": true, "thickest_mixed_layer_angstrom": 0.0, "contact_atoms": 65, "contact_atoms_over_3.6_angstrom_from_the_semiconductors": 46, "structure_from_the_learned_potential": {"lattice_angstrom": [[3.921, 5.545, 0.0], [-3.921, 5.545, 0.0], [-1.038, 1.643, 39.852]], "species": ["B", "B", "B", "B", "B", "B", "B", "B", "Gd", "Gd", "B", "B", "B", "B", "B", "B", "B", "B", "Si", "Si", "Ge", "Ge", "Ge", "Ge", "Si", "Si", "Si", "Si", "Ge", "Ge", "Si", "Si", "Ge", "Ge", "Si", "Si", "Ge", "Ge", "Si", "Si", "Ge", "Ge", "Si", "Si", "Ge", "Ge", "Si", "Si", "Ge", "Ge", "Si", "Si", "Ge", "Ge", "Si", "Si", "Ge", "Ge", "Ge", "Ge", "Si", "Si", "Si", "Si", "Ge", "Ge", "Ge", "Ge", "Si", "Si", "B", "B", "B", "Gd", "Gd", "B", "B", "B", "B", "B", "B", "B", "B", "B", "B", "B", "B", "Gd", "Gd", "B", "B", "B", "B", "B", "B", "B", "B", "Gd", "Gd", "B", "B", "B", "B", "B", "B", "B", "B", "B", "B", "B", "B", "Gd", "Gd", "B", "B", "B", "B"], "cartesian_positions_angstrom": [[1.005, 4.367, -16.418], [-2.904, 4.367, -16.42], [1.03, 8.166, -16.406], [1.048, 2.622, -16.404], [1.001, 5.408, -15.167], [-2.911, 5.407, -15.169], [1.054, 1.58, -15.154], [1.04, 7.125, -15.155], [-0.941, 9.06, -14.594], [-0.939, 3.477, -14.593], [2.203, 6.198, -14.286], [-1.717, 6.192, -14.274], [-0.148, 0.781, -14.286], [-0.15, 6.325, -14.274], [0.914, 5.378, -13.389], [-3.012, 5.378, -13.39], [-2.782, 7.13, -13.377], [1.142, 7.13, -13.376], [1.863, 2.699, -11.8], [1.863, 8.246, -11.799], [0.091, 9.764, -11.756], [0.094, 4.22, -11.756], [-1.937, 6.923, -9.806], [1.984, 6.923, -9.806], [0.003, 5.559, -9.796], [0.003, 11.103, -9.796], [-1.955, 8.319, -7.851], [1.965, 8.32, -7.852], [0.006, 4.158, -7.844], [0.006, 9.702, -7.843], [-3.918, 5.546, -5.882], [0.003, 5.546, -5.883], [-1.956, 6.933, -5.886], [1.964, 6.934, -5.887], [-1.96, 8.317, -3.921], [-1.96, 2.772, -3.921], [0.0, 9.703, -3.921], [0.0, 4.158, -3.921], [0.0, 0.0, -1.96], [0.0, 5.545, -1.96], [-1.96, 6.931, -1.96], [1.96, 6.931, -1.96], [-1.96, 8.317, 0.0], [-1.96, 2.772, 0.0], [0.0, 9.703, 0.0], [0.0, 4.158, 0.0], [-3.921, 5.545, 1.96], [0.0, 5.545, 1.96], [-1.96, 6.931, 1.96], [1.96, 6.931, 1.96], [1.96, 2.772, 3.921], [-1.96, 2.772, 3.921], [0.0, 9.703, 3.921], [0.0, 4.158, 3.921], [-3.925, 5.545, 5.877], [-0.004, 5.547, 5.876], [-1.964, 6.935, 5.9], [1.958, 6.935, 5.893], [-0.006, 9.701, 7.834], [-0.005, 4.161, 7.833], [-1.968, 8.312, 7.883], [1.955, 8.314, 7.87], [0.012, 5.531, 9.795], [-0.032, 11.062, 9.804], [-1.973, 6.877, 9.839], [1.954, 6.93, 9.84], [-0.017, 4.182, 11.776], [-0.006, 9.709, 11.784], [-1.983, 8.237, 11.859], [1.957, 8.296, 11.849], [1.996, 7.489, 13.704], [1.126, 2.187, 13.875], [-1.163, 7.734, 13.897], [-1.986, 5.219, 13.95], [1.945, 4.809, 14.03], [-0.354, 1.411, 14.367], [0.367, 7.0, 14.375], [-0.15, 3.055, 14.597], [0.046, 8.607, 14.654], [0.092, 5.963, 15.685], [-0.119, 0.419, 15.702], [-0.094, 4.188, 15.759], [0.047, 9.744, 15.784], [-1.188, 5.228, 16.579], [-2.767, 5.229, 16.594], [1.154, 5.02, 16.648], [2.727, 5.032, 16.661], [1.936, 7.864, 16.468], [-1.981, 7.89, 16.616], [0.025, 6.011, 17.462], [-0.06, 0.474, 17.473], [-0.093, 4.29, 17.518], [0.055, 9.843, 17.534], [-0.049, 1.522, 18.705], [0.015, 7.06, 18.698], [-0.073, 3.237, 18.742], [0.037, 8.778, 18.744], [1.949, 5.131, 19.497], [-1.976, 5.151, 19.552], [-1.198, 2.348, 19.646], [-1.193, 7.914, 19.546], [1.158, 2.374, 19.55], [1.163, 7.888, 19.644], [0.002, 3.207, 20.48], [-0.035, 8.746, 20.479], [0.013, 1.49, 20.455], [-0.049, 7.029, 20.452], [-0.024, 9.799, 21.699], [-0.002, 4.256, 21.702], [0.004, 0.44, 21.681], [-0.034, 5.984, 21.683], [-1.97, 7.91, 22.708], [1.952, 7.908, 22.642], [2.73, 5.141, 22.548], [-1.192, 5.111, 22.558], [-2.756, 5.12, 22.556], [1.164, 5.151, 22.549]]}, "structure_relaxed_in_r2scan": {"lattice_angstrom": [[3.921, 5.545, 0.0], [-3.921, 5.545, 0.0], [-1.029, 1.67, 39.805]], "species": ["B", "B", "B", "B", "B", "B", "B", "B", "Gd", "Gd", "B", "B", "B", "B", "B", "B", "B", "B", "Si", "Si", "Ge", "Ge", "Ge", "Ge", "Si", "Si", "Si", "Si", "Ge", "Ge", "Si", "Si", "Ge", "Ge", "Si", "Si", "Ge", "Ge", "Si", "Si", "Ge", "Ge", "Si", "Si", "Ge", "Ge", "Si", "Si", "Ge", "Ge", "Si", "Si", "Ge", "Ge", "Si", "Si", "Ge", "Ge", "Ge", "Ge", "Si", "Si", "Si", "Si", "Ge", "Ge", "Ge", "Ge", "Si", "Si", "B", "B", "B", "Gd", "Gd", "B", "B", "B", "B", "B", "B", "B", "B", "B", "B", "B", "B", "Gd", "Gd", "B", "B", "B", "B", "B", "B", "B", "B", "Gd", "Gd", "B", "B", "B", "B", "B", "B", "B", "B", "B", "B", "B", "B", "Gd", "Gd", "B", "B", "B", "B"], "cartesian_positions_angstrom": [[1.002, 4.37, -16.379], [-2.912, 4.371, -16.379], [1.034, 8.146, -16.372], [1.042, 2.603, -16.371], [1.002, 5.394, -15.105], [-2.913, 5.393, -15.105], [1.039, 1.578, -15.097], [1.035, 7.123, -15.097], [-0.938, 9.032, -14.636], [-0.94, 3.487, -14.637], [2.2, 6.18, -14.226], [-1.72, 6.182, -14.223], [-0.158, 0.785, -14.229], [-0.158, 6.331, -14.226], [0.893, 5.383, -13.333], [-3.028, 5.383, -13.334], [-2.772, 7.123, -13.32], [1.151, 7.124, -13.322], [1.853, 2.707, -11.757], [1.857, 8.252, -11.758], [0.088, 9.762, -11.735], [0.088, 4.221, -11.734], [-1.947, 6.921, -9.783], [1.973, 6.922, -9.782], [-0.006, 5.554, -9.77], [-0.007, 11.098, -9.772], [-1.961, 8.312, -7.838], [1.96, 8.312, -7.837], [0.001, 4.153, -7.834], [0.001, 9.697, -7.836], [-3.92, 5.538, -5.881], [0.0, 5.539, -5.88], [-1.959, 6.932, -5.879], [1.962, 6.931, -5.879], [-1.96, 8.317, -3.921], [-1.96, 2.772, -3.921], [0.0, 9.703, -3.921], [0.0, 4.158, -3.921], [0.0, 0.0, -1.96], [0.0, 5.545, -1.96], [-1.96, 6.931, -1.96], [1.96, 6.931, -1.96], [-1.96, 8.317, 0.0], [-1.96, 2.772, 0.0], [0.0, 9.703, 0.0], [0.0, 4.158, 0.0], [-3.921, 5.545, 1.96], [0.0, 5.545, 1.96], [-1.96, 6.931, 1.96], [1.96, 6.931, 1.96], [1.96, 2.772, 3.921], [-1.96, 2.772, 3.921], [0.0, 9.703, 3.921], [0.0, 4.158, 3.921], [-3.924, 5.541, 5.87], [0.001, 5.541, 5.87], [-1.961, 6.933, 5.891], [1.959, 6.936, 5.886], [0.003, 9.692, 7.808], [-0.006, 4.147, 7.808], [-1.962, 8.31, 7.874], [1.958, 8.3, 7.87], [0.018, 5.525, 9.75], [-0.023, 11.07, 9.75], [-1.963, 6.879, 9.826], [1.958, 6.926, 9.843], [-0.024, 4.206, 11.731], [0.021, 9.752, 11.732], [-1.961, 8.289, 11.809], [1.958, 8.32, 11.826], [1.955, 7.681, 13.757], [1.131, 2.272, 13.881], [-1.14, 7.816, 13.877], [-1.966, 5.322, 13.877], [1.956, 4.889, 13.95], [-0.344, 1.484, 14.361], [0.335, 7.024, 14.359], [-0.178, 3.143, 14.515], [0.168, 8.686, 14.516], [0.108, 6.002, 15.667], [-0.12, 0.458, 15.668], [-0.09, 4.244, 15.724], [0.077, 9.787, 15.725], [-1.18, 5.264, 16.552], [-2.754, 5.262, 16.553], [1.166, 5.036, 16.61], [2.742, 5.035, 16.609], [1.953, 7.913, 16.51], [-1.972, 7.924, 16.662], [0.045, 6.026, 17.445], [-0.059, 0.48, 17.445], [-0.088, 4.314, 17.483], [0.074, 9.859, 17.484], [-0.047, 1.528, 18.686], [0.031, 7.073, 18.686], [-0.068, 3.259, 18.712], [0.053, 8.804, 18.713], [1.953, 5.154, 19.702], [-1.968, 5.151, 19.721], [-1.188, 2.372, 19.617], [-1.182, 7.938, 19.527], [1.167, 2.393, 19.526], [1.173, 7.915, 19.618], [0.007, 3.24, 20.46], [-0.022, 8.784, 20.461], [0.016, 1.51, 20.444], [-0.031, 7.054, 20.445], [-0.011, 9.817, 21.685], [0.003, 4.273, 21.685], [0.001, 0.482, 21.677], [-0.021, 6.027, 21.678], [-1.967, 7.926, 22.467], [1.954, 7.922, 22.472], [2.734, 5.152, 22.545], [-1.186, 5.138, 22.548], [-2.748, 5.152, 22.548], [1.172, 5.166, 22.544]]}}], "notes_on_the_results": {"notes": ["in 1 of its 2 cells the two crystals have mixed, so the interface isn't abrupt: the barrier there is that of the mixed layer found, and not of the contact's own crystal and face, and the interface energy includes the heat of that reaction, as far as this thin cell and short search let it go", "the search could add or remove atoms at the chemical potentials given, as if from a reservoir, and the interface energy includes what that gained; had the two crystals been their only source, with pure elements left over, the same cells would give 1.91 J/m², or less if those elements reacted in turn"]}, "run_times": ["structure search with the learned potential PET-MAD, 3 runs (117 to 170 atoms): 726 to 1,613 s each on 16 vCPUs (AMD EPYC).", "r²SCAN relaxation in our DFT code, 2 runs (117 to 166 atoms): 357 to 2,082 s each on 16 vCPUs (Intel Xeon).", "r²SCAN single point in our DFT code, 2 runs (117 to 166 atoms): 127 to 487 s each on 16 vCPUs (AMD EPYC)."]}